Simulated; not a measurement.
{"formula": "Ba2Y(CO3)2F3", "space_group": "Pbcn", "property": "point defect", "of": {"defect": "O vacancy", "site": ["O", "8d", 0.202, 0.1197, 0.8552]}, "method": {"name": "HSE06 supercell at one k-point, with the atoms held where r²SCAN left them after a search in PBEsol, and corrected for its size", "program": "VASP 6.6.1, with our DFT code for the band gap and the permittivities, and pydefect 0.10.1 for the correction", "known_error": "Seven anion vacancies' levels were 0.5 eV from measured ones on average."}, "notes": ["Charges from +2 to −2 were calculated, in a supercell of 112 atoms whose images lie 11.7 Å apart. There, at one mean-value k-point, away from Γ, VASP relaxed twelve defect structures with PBEsol, and then, with r²SCAN, the best at each charge that the defect held. A relaxation stops, often at its first step in the second functional, once it is predicted to gain under 4 meV more in the first or 8 meV in the second, and that gain is counted. One that runs out of steps may have up to 50 meV left. The size correction (after Kumagai and Oba) uses a static permittivity of 7.8 to 9.8 by axis. Of three sites it is on the one that is lowest at a charge of +2, by 0.01 and 0.34 eV in PBEsol. Its other charges were started only there, and on another site its levels may differ.", "Only the nearest neighbours are listed, so longer bonds may be left out.", "The remaining notes are on the crystal's structure and ground state.", "The gap in r²SCAN is typically 20 to 30% too narrow, by our tests."], "caution": "Some of these results are doubtful; see the notes after them.", "structure": {"cell": {"a": 9.467, "b": 6.96, "c": 11.805}, "sites": [["Ba", "8d", 0.1203, 0.2382, 0.0711], ["Y", "4c", 0, 0.7726, 0.25], ["C", "8d", 0.1943, 0.4795, 0.3204], ["O", "8d", 0.0894, 0.4797, 0.8862], ["O", "8d", 0.1876, 0.4562, 0.7176], ["O", "8d", 0.202, 0.1197, 0.8552], ["F", "4c", 0, 0.1003, 0.25], ["F", "8d", 0.0941, 0.1504, 0.578]], "relaxed_in": "r²SCAN", "starting_structure": "a measured one from the Crystallography Open Database"}, "values": {"host_band_gap_eV": 7.36, "stable_charges": [2, 1, 0, -1, -2], "further_charges_may_be_stable": true, "transition_levels": [{"charges": "+2/+1", "above_valence_band_eV": 2.56, "below_conduction_band_eV": 4.81}, {"charges": "+1/0", "above_valence_band_eV": 2.99, "below_conduction_band_eV": 4.38}, {"charges": "0/-1", "above_valence_band_eV": 6.44, "below_conduction_band_eV": 0.92}, {"charges": "-1/-2", "above_valence_band_eV": 6.85, "below_conduction_band_eV": 0.51}]}, "ground_state": {"method": "r²SCAN", "program": "our DFT code", "energy_above_hull_meV_per_atom": 0, "magnetic_order": "none"}, "notes_on_the_results": {"notes": ["VASP then ran HSE06 on five of the defect's structures and on the perfect cell, with the atoms held. Those are the states that were stable in r²SCAN or might become so, and the hybrid hasn't tested any other charge. The valence-band top is the perfect cell's highest level, moved by r²SCAN's step from its k-point to the true top, and the gap of 7.4 eV is HSE06's by our DFT code.", "As the Fermi level rises through the gap, the defect's charge goes from +2 to +1, then 0, then −1, then −2. (+2/+1) lies 2.56 eV above the valence-band top and 4.81 eV below the conduction-band bottom. (+1/0) lies 2.99 eV above the valence-band top and 4.38 eV below the conduction-band bottom. (0/−1) lies 6.44 eV above the valence-band top and 0.92 eV below the conduction-band bottom. (−1/−2) lies 6.85 eV above the valence-band top and 0.51 eV below the conduction-band bottom.", "Counting from the valence-band top, the study from r²SCAN's energies, in the same gap, has (+2/+1) at 2.41 eV; (+1/0) at 2.95 eV; (0/−1) at 6.23 eV; (−1/−2) at 6.76 eV.", "At a charge of +2, one O atom nearby moves 1.3 Å, to lie between two empty sites, and then has 1 C at 1.17 Å. At a charge of +1, with one unpaired electron and 68% of the atoms' spin on one C and one O, one O atom nearby moves 1.1 Å, to lie between two empty sites, and then has 1 C at 1.24 Å. At a charge of 0, one O atom nearby moves 1.0 Å, to lie between two empty sites, and then has 1 C at 1.30 Å. At a charge of −1, with one unpaired electron and 51% of the atoms' spin on one C, its nearest C (at first 1.27 Å away) moves about 0.45 Å inwards. At a charge of −2, its nearest C (at first 1.27 Å away) moves about 0.35 Å inwards.", "The study in r²SCAN has these doubts, which the hybrid hasn't tested. With the Fermi level at the conduction-band bottom, F on O's site and a distant vacancy of F together cost 3.2 eV less, so there this vacancy may turn into such a pair.", "In the study in r²SCAN, the last electron at a charge of −1 and −2 is bound hardly more deeply, if at all, than one that traps itself in the perfect crystal, which gains 1.87 eV with its self-interaction avoided. So it may belong or pass to the host, and those charges may not be stable. HSE06 often makes so wide a gap too narrow, by a few tenths of an eV or, in the widest, by over 2 eV, so levels may lie further from one edge or both than is given, and one just inside the true gap may be missed."]}, "run_times": {"this_property": ["Our DFT code, r²SCAN single point (56 atoms, 12 k-points): 17 s on 4 vCPUs (AMD EPYC 9R45).", "Our DFT code, HSE06 single point with band energies (56 atoms, 8 k-points, bands at 5 k-points): 6.5 min on 32 vCPUs (AMD EPYC).", "Our DFT code, r²SCAN single point with band energies (56 atoms, 45 k-points, bands at 4 k-points): 25 s on 16 vCPUs (AMD EPYC).", "Our DFT code, r²SCAN DFPT Γ-point phonons, permittivity and Born charges with their ground state (56 atoms, 12 k-points, further k-points of its own for the field's response): 4.3 min on 16 vCPUs (AMD EPYC).", "pydefect, finite-size charge corrections, 19 runs: 2 to 4 s each on 4 vCPUs, summing to 45 s.", "Its runs, timed or not, include those on the perfect crystal, and the semilocal search for the defect's structures."]}}